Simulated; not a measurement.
{"property": "migration barrier of a dopant or an impurity", "host": "ZrO2", "host_structure": "monoclinic", "guest": "Ag", "defect": "interstitial Ag", "charge": 1, "unpaired_electrons": 0, "choice_of_charge": "A rough first look in r²SCAN tried the charges +2, +1 and 0. This one was taken as the lowest of those over part of the gap. It needn't be the stable one at a given Fermi level.", "definition": "The highest point of the lowest path that was found on which the guest can travel without end in at least one direction, counted from the defect's lowest form (a form is a relaxed local minimum), at a fixed charge and spin. As for diffusion in equilibrium, the path needn't pass through that form, though a guest that starts there has to get out of it first. The guest may take a host atom's site while that atom stays beside it (within 3.3 Å for the lowest form, unless the path has a lower one, and about 4.7 Å on the way, or 0.3 Å more in the larger cell). It leaves out the energy to form the defect, and any trapping at others.", "method": "Plane-wave PAW DFT in our DFT code, on the host's r²SCAN lattice, with the supercell fixed and all atoms free. Forms were relaxed from many starts and joined by climbing-image elastic bands, in r²SCAN at 420 eV, in 96 sites with one mean-value k-point. The search then went on from its low forms and hops in 240 sites with the Γ point. In all it took 125 relaxations and 77 bands in r²SCAN. r²SCAN's barrier is from single points on the deciding structures, at 520 eV with one mean-value k-point. HSE06's adds to each of those the change from r²SCAN to HSE06 in the 96-site cell, where both relaxed the forms and the bands. HSE06 had no search of its own. The barrier has no spin polarisation. Single points at 420 eV, with the searches' k-points, then tested the lowest form and the highest saddle against r²SCAN's triplet and, if that lay under 2.5 eV above, against a start with opposite spins. Warnings about magnetism can come from those. A charged cell has a uniform background, and no correction, which would nearly cancel in a barrier. There is no zero-point, thermal, spin–orbit or added dispersion term.", "known_errors": "Against measured barriers of interstitials, r²SCAN missed 13 in covalent semiconductors, mostly silicon, by 0.11 eV on average (at worst 0.75 too low); 5 of H, Li and He in TiO₂, SnO₂ and In₂O₃ by 0.42 eV on average (at worst 1.15 too low); and 10 loosely measured ones, most in nitrides, by 0.43 eV on average (at worst 1.15 too low). HSE06 did about as well. None was of a halogen or in HfO₂, ZrO₂ or Al₂O₃, and a measured barrier can include trapping or be along a harder direction. The search can miss a lower form or path. A second one, with other random starts and twice the effort, moved 3 of 97 barriers by over 0.1 eV. VASP, on the same structures, came within 0.02 eV of 18 r²SCAN barriers of closed-shell defects in hosts with a gap, on average, and 0.11 at worst.", "migration_barrier_eV": {"r2SCAN": 2.33, "HSE06": 2.23}, "r2SCAN_barrier_is_for_travel": "in all three dimensions, to within about 0.05 eV", "directions": {"about": "These are r²SCAN's as relaxed, and those by extent count from form A. Directions and planes are in the conventional cell, and stand for their equivalents, which together may span more dimensions than one path does. All but the lowest had a lighter search, and so are upper bounds.", "r2SCAN_barriers_by_extent_of_travel_eV": {"within the (1 0 0) plane": 2.33, "in all three dimensions": 2.34}}, "path": {"about": "Structures and energies here are r²SCAN's as relaxed, before the final single points, and energies count from form A. A letter stands for all of a form's copies by symmetry, and a hop may be taken either way. Up to five of the lowest forms are listed, with those on the path. Other atoms than those named may lie well off their sites.", "forms": {"A": {"r2SCAN_energy_eV": 0.0, "is": "Ag between the sites. Nearest to the guest are 5 O at 2.14 to 2.42 Å, 1 Zr at 2.60 Å and 1 O at 2.66 Å."}, "B": {"r2SCAN_energy_eV": 1.65, "is": "Ag between the sites, with a displaced Zr atom 2.7 Å from it. Nearest to the guest are 2 O at 2.04 to 2.07 Å and 2 O at 2.34 to 2.35 Å."}, "C": {"r2SCAN_energy_eV": 1.68, "is": "Ag 0.8 Å from a site of Zr, with a displaced Zr atom 2.5 Å from it. Nearest to the guest are 5 O at 2.13 to 2.57 Å and 1 Zr at 2.51 Å."}, "D": {"r2SCAN_energy_eV": 2.0, "is": "Ag between the sites. Nearest to the guest are 2 O at 2.02 to 2.15 Å, 1 O at 2.42 Å and 1 Zr at 2.51 Å."}, "E": {"r2SCAN_energy_eV": 2.03, "is": "Ag between the sites. Nearest to the guest are 4 O at 2.16 to 2.36 Å, 2 O at 2.59 to 2.61 Å and 1 Zr at 2.62 Å."}, "F": {"r2SCAN_energy_eV": 2.19, "is": "Ag between the sites. Nearest to the guest are 4 O at 2.04 to 2.32 Å."}}, "hops": [{"hop": 1, "between": ["A", "F"], "largest_moves": "Zr by 1.3 Å and Ag by 0.6 Å", "r2SCAN_energies_along_it_eV": [0.0, 0.22, 1.55, 2.33, 2.19], "is_the_highest": true}, {"hop": 2, "between": ["F", "B"], "largest_moves": "Ag by 1.6 Å", "r2SCAN_energies_along_it_eV": [2.19, 2.25, 2.07, 1.73, 1.65]}, {"hop": 3, "between": ["B", "D"], "largest_moves": "Ag by 2.4 Å", "r2SCAN_energies_along_it_eV": [1.65, 1.71, 1.71, 1.73, 1.96, 2.1, 2.05, 2.0]}, {"hop": 4, "between": ["A", "D"], "largest_moves": "Zr by 1.5 Å and Ag by 0.9 Å", "r2SCAN_energies_along_it_eV": [0.0, 0.29, 1.21, 1.84, 2.11, 2.0]}], "a_sequence_of_hops_that_repeats": [1, 2, 3, 4], "at_the_highest_saddle": "Nearest to the guest are 3 O at 2.06 to 2.17 Å and 1 O at 2.39 Å.", "in_HSE06": "Its value is from another path than this one, which comes close in r²SCAN."}, "r2SCAN_as_relaxed_by_sites_in_the_supercell_eV": {"96": 2.33, "240": 2.33, "96, for the larger cell's form and saddle": 2.33}, "structures": {"about": "The cells are the host's r²SCAN ones. The atoms are those within 4.5 Å of the guest, in Å from it, as r²SCAN relaxed them. The saddle needn't lie beside the lowest form.", "space_group": "P2_1/c (14)", "conventional_cell_ang": [[5.154, 0.0, 0.0], [0.0, 5.226, 0.0], [-0.872, 0.0, 5.259]], "supercell_ang": [[-3.41, 10.451, -10.518], [3.41, 10.451, 10.518], [14.59, 0.0, 5.259]], "lowest_form": ["Ag 0.00 0.00 0.00", "O 0.64 1.37 -1.51", "O 1.21 -1.70 -0.52", "O -1.88 -0.99 0.63", "O 0.00 2.03 1.32", "O 0.52 -0.62 2.28", "Zr -1.30 0.54 2.19", "O -1.35 -1.09 -2.02", "Zr 2.40 0.08 -1.18", "O -2.34 1.57 0.40", "Zr -0.71 -2.68 -0.69", "Zr -0.75 2.74 -0.63", "Zr -2.99 0.06 -1.05", "Zr 1.79 -2.16 1.55", "O 2.88 1.54 0.32", "O -1.83 1.61 -2.25", "Zr -0.26 0.52 -3.30", "O 1.49 -0.57 -3.00", "O 0.03 -3.20 1.26", "O 3.36 -0.99 0.55", "Zr 1.75 3.11 1.57", "O 0.97 3.81 -0.31", "O -2.29 -1.05 3.26", "O 2.41 1.60 2.96", "O -0.43 1.15 3.97", "Zr -3.43 -2.13 1.58", "O -2.30 -3.70 0.34", "O 3.36 1.61 -2.32", "Zr 1.33 0.04 4.19", "O -4.16 -1.47 -0.35", "O 0.43 -4.19 -1.34", "O 2.89 -1.08 3.18", "O -2.81 1.66 3.06", "Zr 4.01 0.50 1.98"], "highest_saddle": ["Ag 0.00 0.00 0.00", "O 0.97 1.48 -1.04", "O 1.38 -1.65 -0.03", "O -1.65 -0.96 1.04", "O -1.29 -1.23 -1.59", "O 0.22 2.06 1.70", "Zr 2.60 0.13 -0.68", "Zr -1.02 0.56 2.50", "Zr -0.53 -2.71 -0.27", "Zr -0.51 2.72 -0.28", "O -2.14 1.59 0.82", "O 0.76 -0.58 2.66", "Zr -2.78 0.11 -0.70", "O -1.74 1.69 -1.78", "O 1.70 -0.68 -2.41", "Zr 1.97 -2.11 1.97", "O 3.12 1.59 0.76", "O 0.22 -3.20 1.68", "Zr 0.57 0.27 -3.69", "O 3.58 -0.95 0.98", "O 1.19 3.90 0.11", "Zr 1.95 3.15 1.96", "O -3.96 -1.43 0.07", "Zr -3.21 -2.08 1.97", "O -2.11 -3.69 0.73", "O 0.66 -4.16 -0.96", "O -2.07 -1.03 3.65", "O 3.57 1.63 -1.91", "O 1.17 2.14 -3.64", "O -3.54 -0.58 -2.58", "O -1.66 -3.70 -1.92"]}, "warnings_in_any_run_including_those_set_aside": {"cutoff_below_recommended": "The cutoff of 420 eV is below the recommended 500 eV.", "changed_orbitals": "An atom's p, d or f electrons moved to other orbitals or atoms between two SCF runs.", "neb_end_point": "The first end point is at least 1.929 eV higher than another geometry on the same side of the energy maximum, so the barrier from this end point is underestimated."}, "run_times": ["a first look at one charge, with several r²SCAN relaxations side by side, in our DFT code (97 atoms): 409 s on 16 vCPUs (AMD EPYC).", "a stretch of the search, which is many r²SCAN relaxations and elastic bands, in our DFT code, 2 runs (97 to 241 atoms): 4,259 to 6,245 s each on 16 vCPUs (AMD EPYC).", "r²SCAN single point, in our DFT code, 2 runs (97 atoms): 20 s each on 16 vCPUs (AMD EPYC).", "r²SCAN single point, at the higher cutoff and on the finer mesh, in our DFT code, 5 runs (241 atoms): 77 to 99 s each on 16 vCPUs (AMD EPYC, Intel Xeon).", "relaxations in r²SCAN and then in HSE06, in our DFT code (97 atoms): 81 s on 16 vCPUs (AMD EPYC).", "elastic bands in r²SCAN and then in HSE06, with their ends' relaxations, in our DFT code, 4 runs (97 atoms): 397 to 614 s each on 16 vCPUs (AMD EPYC).", "HSE06 single point, in our DFT code (97 atoms): 63 s on 16 vCPUs (AMD EPYC).", "r²SCAN single points that test a closed shell against spin-polarised states, in our DFT code, 3 runs (97 to 241 atoms): 66 to 146 s each on 16 vCPUs (AMD EPYC)."]}